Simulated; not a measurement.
{"material": "amorphous Si₇₈B₂₂ oxide", "family": "silicate glasses and oxynitrides", "design": {"base": "Si", "second": "B", "second_percent": 22, "third": null, "third_percent": 0, "fourth": null, "fourth_percent": 0, "nitrogen": 0}, "nominal_atomic_percent": {"B": 7.61, "O": 65.4, "Si": 26.99}, "method": "One cell of this glass, which learned potentials quenched from the melt and DFT then relaxed. One cell's values scatter about the glass's. Springs kept the hot anions from pairing. So fast a quench leaves more disorder than a real glass has, and the composition may really crystallise or unmix. VASP then calculated the cells in r²SCAN+rVV10 at one k-point, without spin. A cell counts as relaxed if no force is over 0.15 eV/Å. A learned potential proposes how the ions follow a strain or a field, and directions in which it slides are pinned. That can leave one cell's modulus a fifth too high. The moduli are Voigt's averages, an upper bound. Neighbours are counted within 1.32 times the cation's usual distance to its three nearest anions, and their means are over the cations. The mean bond length averages each kind of bond's median. The formation energy is from the elements' crystals and molecules, whose runs had their own cutoff and k-meshes, with no correction. The electrons' responses are plain r²SCAN's. The spectrum is of independent electrons on a finer mesh, with the empty bands raised by HSE06's shift. Tauc's line is fitted where α is 30,000 to 200,000 per cm, and no gap is given where it ends well below the cells' lowest transitions. The index is at 633 nm, from ε∞ in a finite field, with that spectrum's dispersion.", "check_against_measurements": {"summary": "Against measurements on dense films and bulk glasses of oxides and oxynitrides, this method's mean error, and its root-mean-square error in a change, were: density 1% low and 5% (45 cases); Young's modulus 18% low and 21% (29 cases); index 1% high and 3% (34 cases); dielectric constant κ 3% low and 37% (76 cases); Tauc gap 13% low and 23% (31 cases, and 1 with no value). Over amorphous materials of all sorts, they were 1% high and 2% for 50 bond lengths, and 1% high and 13% for 53 coordination numbers. No formation energy or thermal conductivity was compared.", "properties": {"density": {"bar": "met", "least_change_taken_as_resolved": "12%"}, "Young's modulus": {"bar": "missed, with an error in a change of 21% (23% among films), against a bar of 11% and 64% for predicting no change", "least_change_taken_as_resolved": "26%"}, "refractive index": {"bar": "missed, with an error in a change of 4.1% among films, against a bar of 3.5% and 19% for predicting no change", "least_change_taken_as_resolved": "7%"}, "dielectric constant κ": {"bar": "missed, with an error in a change of 37% (45% among films), against a bar of 15% and 90% for predicting no change", "least_change_taken_as_resolved": "57%"}, "Tauc gap": {"bar": "missed, with an error in a change of 23%, against a bar of 9% and 39% for predicting no change", "least_change_taken_as_resolved": "26%"}, "mean bond length": {"bar": "missed, with an error in a change of 2.7% among films, against a bar of 2% and 22% for predicting no change", "least_change_taken_as_resolved": "4%"}, "mean coordination number": {"bar": "missed, with an error in a change of 13% (15% among films), against a bar of 10% and 69% for predicting no change", "least_change_taken_as_resolved": "17%"}}}, "atoms_in_the_cell": {"B": 8, "O": 68, "Si": 28}, "density_g_per_cm3": 2.172, "youngs_modulus_gpa": 59.194, "mean_coordination": 3.75, "mean_bond_length_angstrom": 1.577, "formation_energy_ev_per_atom": -2.872, "bulk_modulus_gpa": 35.38, "shear_modulus_gpa": 24.237, "failures": [], "structure_from_the_learned_potential": {"cubic_cell_side_angstrom": 11.456, "positions_angstrom": {"B": [[3.405, 3.855, 7.022], [6.04, 8.353, 3.116], [2.86, 5.918, 3.432], [11.442, 10.661, 8.839], [8.217, 8.348, 3.841], [9.363, 2.067, 3.162], [5.694, 4.794, 10.776], [4.649, 9.352, 6.144]], "O": [[4.36, 9.019, 5.005], [5.948, 6.984, 3.153], [8.782, 8.231, 2.601], [7.739, 5.359, 2.157], [6.737, 5.574, 11.182], [8.989, 6.65, 0.38], [8.78, 7.901, 5.009], [3.611, 0.941, 7.75], [4.067, 9.317, 9.902], [1.14, 1.721, 9.398], [5.832, 1.55, 8.833], [10.553, 0.262, 8.883], [1.119, 9.53, 5.62], [8.937, 4.012, 0.27], [3.393, 6.887, 2.619], [8.021, 9.011, 7.442], [1.512, 5.743, 3.568], [9.483, 0.983, 3.99], [6.277, 8.139, 9.105], [2.981, 5.139, 6.846], [10.501, 8.616, 0.599], [5.331, 4.511, 2.174], [5.987, 3.499, 10.433], [1.684, 1.769, 0.549], [1.171, 8.062, 2.376], [2.187, 0.411, 5.705], [2.231, 5.996, 9.236], [10.661, 6.493, 2.383], [6.789, 4.763, 4.438], [2.295, 11.064, 10.683], [3.189, 2.895, 6.058], [10.522, 8.489, 6.886], [2.304, 6.586, 0.307], [7.243, 10.49, 9.638], [4.43, 5.323, 10.681], [8.895, 3.261, 3.65], [4.05, 3.501, 8.192], [3.662, 4.963, 4.006], [7.578, 1.363, 10.807], [8.417, 3.683, 6.221], [6.992, 8.952, 3.906], [3.978, 7.374, 7.988], [10.411, 2.201, 10.712], [9.088, 10.347, 5.494], [5.387, 9.113, 2.191], [5.757, 0.231, 2.937], [7.985, 2.922, 8.687], [8.913, 8.536, 9.872], [3.614, 1.826, 10.217], [4.394, 2.388, 3.392], [10.423, 2.748, 8.052], [7.083, 10.726, 0.896], [4.556, 10.979, 0.578], [9.344, 10.792, 11.168], [6.774, 2.146, 4.587], [8.788, 1.222, 6.641], [2.034, 4.136, 10.958], [0.043, 3.701, 1.171], [11.303, 9.644, 9.738], [4.923, 9.657, 7.39], [2.7, 3.74, 1.956], [0.016, 7.386, 4.763], [4.728, 0.769, 5.356], [9.691, 1.95, 1.839], [2.951, 9.015, 0.81], [0.982, 10.644, 7.902], [1.477, 7.279, 7.028], [11.154, 0.387, 5.905]], "Si": [[9.086, 8.914, 6.241], [7.717, 3.47, 4.756], [7.634, 9.033, 9.012], [0.462, 8.137, 6.111], [7.796, 11.223, 10.995], [5.688, 10.637, 1.703], [0.453, 6.932, 3.296], [10.027, 9.389, 10.719], [0.994, 10.985, 6.302], [2.662, 6.448, 7.756], [4.019, 3.848, 2.879], [10.125, 2.974, 0.648], [1.598, 3.361, 0.848], [8.088, 5.345, 0.592], [3.435, 1.276, 6.182], [4.787, 8.594, 8.663], [9.742, 7.508, 1.514], [2.164, 1.215, 10.567], [8.914, 2.659, 7.39], [3.478, 10.087, 11.207], [9.602, 0.405, 5.499], [4.289, 1.984, 8.771], [6.899, 2.358, 9.729], [6.388, 5.453, 3.012], [5.461, 1.365, 4.044], [10.977, 1.788, 9.259], [2.81, 5.516, 10.66], [2.48, 7.665, 1.504]]}}, "structure_relaxed_by_dft": {"cubic_cell_side_angstrom": 11.445, "positions_angstrom": {"B": [[3.396, 3.846, 7.026], [6.025, 8.344, 3.115], [2.865, 5.916, 3.437], [11.444, 10.651, 8.822], [8.215, 8.346, 3.84], [9.351, 2.06, 3.146], [5.68, 4.799, 10.761], [4.657, 9.336, 6.122]], "O": [[4.375, 8.996, 4.984], [5.938, 6.974, 3.156], [8.801, 8.237, 2.608], [7.731, 5.358, 2.151], [6.721, 5.583, 11.171], [8.975, 6.659, 0.38], [8.752, 7.884, 5.018], [3.602, 0.931, 7.754], [4.055, 9.312, 9.884], [1.152, 1.733, 9.388], [5.833, 1.549, 8.821], [10.556, 0.268, 8.863], [1.111, 9.513, 5.595], [8.922, 4.02, 0.254], [3.392, 6.891, 2.626], [8.009, 9.01, 7.441], [1.517, 5.733, 3.576], [9.472, 0.977, 3.975], [6.268, 8.139, 9.101], [2.981, 5.135, 6.848], [10.511, 8.605, 0.599], [5.323, 4.502, 2.163], [5.984, 3.504, 10.419], [1.679, 1.765, 0.556], [1.163, 8.05, 2.394], [2.199, 0.402, 5.692], [2.22, 6.002, 9.235], [10.65, 6.465, 2.374], [6.778, 4.755, 4.43], [2.278, 11.052, 10.666], [3.193, 2.885, 6.057], [10.509, 8.489, 6.886], [2.289, 6.564, 0.33], [7.24, 10.494, 9.633], [4.413, 5.321, 10.672], [8.894, 3.259, 3.641], [4.031, 3.491, 8.202], [3.674, 4.96, 4.01], [7.566, 1.37, 10.818], [8.407, 3.681, 6.214], [6.987, 8.949, 3.889], [3.973, 7.367, 7.981], [10.398, 2.212, 10.684], [9.075, 10.33, 5.48], [5.369, 9.103, 2.187], [5.747, 0.231, 2.93], [7.99, 2.909, 8.683], [8.904, 8.536, 9.873], [3.624, 1.813, 10.227], [4.393, 2.387, 3.402], [10.428, 2.753, 8.025], [7.079, 10.704, 0.898], [4.545, 10.968, 0.57], [9.351, 10.792, 11.16], [6.78, 2.138, 4.575], [8.784, 1.218, 6.629], [2.027, 4.124, 10.95], [0.034, 3.698, 1.173], [11.301, 9.636, 9.724], [4.917, 9.649, 7.37], [2.691, 3.736, 1.965], [11.442, 7.362, 4.766], [4.742, 0.766, 5.365], [9.663, 1.948, 1.816], [2.929, 9.004, 0.8], [0.995, 10.634, 7.882], [1.473, 7.276, 7.023], [11.146, 0.382, 5.893]], "Si": [[9.071, 8.904, 6.239], [7.715, 3.469, 4.745], [7.627, 9.033, 9.011], [0.453, 8.124, 6.103], [7.798, 11.219, 10.995], [5.678, 10.625, 1.696], [0.442, 6.909, 3.302], [10.031, 9.383, 10.713], [0.998, 10.969, 6.281], [2.654, 6.443, 7.753], [4.014, 3.842, 2.88], [10.106, 2.978, 0.634], [1.588, 3.357, 0.856], [8.076, 5.354, 0.585], [3.441, 1.266, 6.183], [4.78, 8.59, 8.649], [9.742, 7.504, 1.515], [2.164, 1.215, 10.562], [8.913, 2.656, 7.379], [3.462, 10.077, 11.19], [9.594, 0.399, 5.483], [4.287, 1.975, 8.775], [6.896, 2.36, 9.726], [6.378, 5.447, 3.005], [5.462, 1.359, 4.044], [10.978, 1.796, 9.238], [2.796, 5.51, 10.658], [2.469, 7.661, 1.511]]}}, "run_times": ["melt and quench on the learned potential PET-MAD-S 1.6 (with VASP's single points, to correct its pressure), 6 runs (101 to 104 atoms): 4,327 to 7,493 s each on 4 vCPUs (AMD EPYC, Intel Xeon).", "r²SCAN+rVV10 relaxation in VASP, 6 runs (101 to 104 atoms): 330 to 610 s each on 16 vCPUs (AMD EPYC, Intel Xeon).", "r²SCAN response to a field in VASP, 4 runs (101 to 104 atoms): 1,139 to 2,018 s each on 16 vCPUs (AMD EPYC).", "r²SCAN response to a field in VASP (again, by damped steps, as the Born charges had missed their sum rule), 2 runs (101 to 104 atoms): 1,521 to 1,716 s each on 16 vCPUs (AMD EPYC, Intel Xeon).", "r²SCAN+rVV10 force constants in VASP, 4 runs (101 to 104 atoms): 496 to 1,192 s each on 16 vCPUs (AMD EPYC).", "r²SCAN+rVV10 elastic constants in VASP, 6 runs (101 to 104 atoms): 534 to 1,659 s each on 16 vCPUs (AMD EPYC, Intel Xeon).", "HSE06 levels in VASP, 4 runs (101 to 104 atoms): 151 to 190 s each on 16 vCPUs (AMD EPYC, Intel Xeon).", "r²SCAN optical spectrum in VASP, 4 runs (101 to 104 atoms): 597 to 761 s each on 16 vCPUs (AMD EPYC)."]}